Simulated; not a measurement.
{"formula": "ZrNiRhAu", "space_group": "Pmmm", "property": "optical response and colour of a metal", "method": {"name": "r²SCAN", "program": "dft", "known_error": "In our tests on 21 metals, its reflectance near 633 nm missed the measured one by 4 percentage points in the median, but by 19 to 28 in copper, TiN and AuAl₂, and in an earlier test by 38 in VN."}, "notes": ["The spectrum is that of independent particles, without local fields or spin–orbit coupling. The free electrons' damping isn't calculated, but taken as 0.1 eV. The transitions between bands are smeared by 0.1 eV, and their lifetimes, which would smooth peaks and dips, are left out.", "A reflectance is a flat surface's at normal incidence, and the colour is that of its mirror reflection in daylight. They and ε are means over polarisations. The film is free-standing and has that mean ε, and the sunlight is AM1.5G. The sphere is far smaller than the wavelength, and a value for a range is a mean over photon energy.", "r²SCAN puts the filled d bands of Au too high, so any transitions from them begin too low, in a true metal by some tenths of an eV.", "The lowest plasmon is taken as the first energy at which ε₁ rises through zero with an ε₂ under 2, or under 5 if that zero is sharp. The strongest peak of energy loss can lie far higher. Over 8 eV ε₁ often grazes zero, so the plasmon can be many eV wide, and another zero could have counted. Its energy hasn't been tested against measurement."], "structure": {"cell": {"a": 3.732, "b": 3.929, "c": 4.172}, "sites": [["Zr", "1a", 0, 0, 0], ["Ni", "1d", 0.5, 0, 0.5], ["Rh", "1f", 0.5, 0.5, 0], ["Au", "1g", 0, 0.5, 0.5]], "relaxed_in": "r²SCAN", "starting_structure": "a calculated one from the Alexandria database"}, "values": {"unscreened_plasma_energy_of_free_electrons_eV": 2.6, "least_unscreened_plasma_energy_over_polarisations_eV": 2.4, "polarisation_of_plasmon_and_onset": "along c", "lowest_plasmon_eV": 13.16, "interband_onset_eV": null, "reflectance_percent": {"450 nm": 64, "550 nm": 62, "633 nm": 63, "650 nm": 63}, "permittivity_at_633_nm": {"ε1": 16, "ε2": 46}, "interband_ε2": {"0.5 eV": 4.3, "0.75 eV": 9.4, "1 eV": 16, "1.25 eV": 24, "1.5 eV": 34, "2 eV": 44, "3 eV": 30, "5 eV": 6.8}, "colour_CIELAB": {"L*": 83, "a*": 0, "b*": -1, "C*": 1}, "sunlight_absorbed_by_an_opaque_piece_percent": 41, "daylight_through_a_10_nm_film_percent": 10, "width_of_hyperbolic_range_eV": 0.0, "absorption_of_a_small_sphere_in_water_um2_per_um3": {"400 to 700 nm": 7.1, "700 to 1350 nm": 1.7}, "mean_interband_ε2_from_800_to_2500_nm": 18}, "ground_state": {"method": "r²SCAN", "program": "dft", "energy_above_hull_meV_per_atom": 21, "magnetic_order": "none"}, "notes_on_the_results": {"notes": ["The free electrons' plasma energy is 2.60 eV (2.4 along a, 2.6 along b and 2.8 along c). The plasmon is given for light polarised along c, where the crystal conducts best. That polarisation's ε₁ first rises through zero at 0.42 eV, but with an ε₂ of 14 that is too damped to count as a plasmon. The lowest zero that is sharp, or has little loss, is the plasmon at 13.16 eV.", "Up to 8 eV, the mean ε₂ of the transitions between bands has local peaks of 46 at 1.9 eV and 5.3 at 7.0 eV. For light polarised along c, the ε₂ of the transitions between bands is already over 1 at 0.3 eV, the lowest energy that is looked at, so no onset is given. A clear window, in which it stays under 1 just above the plasmon, is looked for only where the plasmon lies under 5 eV.", "At 633 nm, depending on the polarisation, it reflects 60% along a, 62% along b and 66% along c, a contrast of 6 points.", "The absorption of a small sphere of it in water has no strong, clear peak between 0.5 and 5 eV, but rises to 75 μm² per μm³ by 5 eV. The sphere's plasmon needs ε₁ near −3.5 and a small ε₂.", "From 2.05 eV to 2.73 eV, ε₁ is negative for one polarisation and positive for another, and that is the widest of several such stretches. But to count as hyperbolic it has to be larger in size than ε₂ in both, and no such range is 0.05 eV wide. Within that stretch it comes nearest at 2.32 eV, where ε is 20 + 41i along a, 12 + 45i along b and −6.3 + 31i along c."]}, "run_times": {"this_property": ["r²SCAN single point with independent-particle optics (4 atoms, 1,008 k-points, 504-point k-mesh for the optics, 69 bands, k·p interpolation between the k-points): 44 s on 4 vCPUs (AMD EPYC)."]}}